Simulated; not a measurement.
{"what": "The passage of one Li atom through monolayer 1H-MoS₂ with one Mo vacancy.", "series": ["Metals through monolayer 1H-MoS₂ with one Mo vacancy (the metal changes)", "Li through openings in monolayer 1H-MoS₂ (the opening changes)", "Li through sheets with one metal vacancy (the sheet changes)"], "method": "Plane-wave PAW DFT in our DFT code, with a smooth cutoff about 450 eV, Gaussian smearing of 0.01 eV, a dipole correction and a search for lower electronic states at each minimum and top. Structures, and every value that names no other method, are from r²SCAN+rVV10 on Γ alone, at its own lattice constant. The values of HSE06+rVV10, rev-vdW-DF2, RPBE are single points at those structures, and not their own minima or saddles. HSE06's rVV10 has our DFT code's own fitted damping. RPBE has no dispersion. Each value under energies includes the change that r²SCAN+rVV10 gave on a Γ-centred 3×3 k-mesh. The periodic cell is neutral, with one guest, and the sheet free-standing, with no substrate, metal film or field. Energies are static, with no zero-point or thermal terms, and with collinear spin and no spin–orbit coupling.", "search": "The learned potential PET-MAD-S 1.6 proposed the structures: it dropped the atom on up to ten spots of each face (or of one, where they're alike) and put it at 16 random places in the sheet, all within 2.4 Å of the defect's middle, and relaxed 2 ways through, of which 1 had its minima relaxed in DFT. The minima and tops given here were then relaxed in r²SCAN+rVV10, with every atom free and the cell fixed, the tops by a climbing elastic band. The atom was also dropped into the widest channel in r²SCAN+rVV10 itself. The path is the lowest over all those hops, which may be joined through copies by symmetry. Hops that looked far lower than the highest weren't climbed. No path was tried on which the atom stays behind in place of one of the sheet's, so a lower route may exist.", "lab_check": "The barriers are unchecked, as we found no measured one for a metal's passage through a known opening. Against related measurements, mostly on supported sheets or bulk crystals, r²SCAN+rVV10 missed two of our marks. Taking a top under the free atom's energy plus 0.3 eV as passable, it gave 4 of 5 reported outcomes (3 of them inferred with DFT's help), but not the only one that was blocked, Au at bilayer silica. For K on graphene it gave a binding 46% (0.46 eV) stronger, and a height just over 7% lower, than those on graphite, against marks of 25% and 7%. It met our marks on 6 bond lengths in graphene's holes (1.2% off on average; 4 are EXAFS fits of N-doped carbon powders) and on adatoms' sites and magnetism (5 of 6 right, but not Co's site).", "known_errors": "The search can miss a lower path or minimum. A second one, with other random starts and twice the effort, moved 5 of 58 random cases' barriers by over 0.1 eV: one down by 0.4 eV (53%), and four up by 8 to 14%. Another learned potential led DFT to a barrier over 0.1 eV lower in 2 of 27 (by 4 to 5%), and to such a deeper minimum in 1 of 28 (by 7% of its binding). Cells about twice as large moved 10 barriers by 0.05 eV on average (1.5% of their mean, but 45% of the smallest), and their binding energies by up to 7%, though the cases that depend most on the k-mesh weren't among them. In 4 cases VASP, on the same structures, differed by up to 0.02 eV in the barrier (at most 8%) and up to 0.13 eV in the binding energy (29% of that one).", "definitions": "A minimum counts if the guest has pulled none of the sheet's atoms from its place and lies within 3.2 Å of the defect's axis, or else only where no other was found. A landing is the lowest such one that an atom dropped from that side relaxed into, which can lie within the sheet, or at which the proposed paths stopped at over 2.1 Å from the middle on that side, if the way from there has the same top. A barrier is the path's top over that landing, so it leaves out the energy to get away again afterwards. The binding energy is the free atom's and the empty sheet's, less that of the deepest minimum that counts, which needn't lie on the path. A height is over the sheet's middle plane, as that lies about the atom. The solid metal is bcc Li.", "empty_sheet": {"cell": "Mo26S54", "unstrained_lattice_constant_A": 3.172, "faces_are_alike": true, "widest_straight_channel_radius_to_the_nuclei_A": 1.92, "cell_moment_muB": {"r²SCAN+rVV10": 0.0, "HSE06+rVV10": 0.0, "rev-vdW-DF2": 0.0, "RPBE": 0.0}, "highest_filled_and_lowest_empty_level_from_the_upper_vacuum_eV": {"r²SCAN+rVV10": [-5.96, -5.46], "HSE06+rVV10": [-6.27, -5.38]}, "about": "This is the lowest form that was found from starts near the plain cut. One whose atoms have hopped to other sites could be lower.", "largest_move_as_the_opening_relaxed_A": 0.09}, "free_atom_moment_muB": {"r²SCAN+rVV10": 1.0, "HSE06+rVV10": 1.0, "rev-vdW-DF2": 1.0, "RPBE": 1.0}, "outcome": "A trap lies on the path, out of which the atom has to climb about 0.7 eV in r²SCAN+rVV10, more than the barrier from above. A negative barrier means that those single points put the top's structure under the landing's, so that they show no barrier at that structure. In r²SCAN+rVV10 the opening holds the atom 2.6 eV more tightly than the perfect sheet does, so getting away costs more than passing.", "energies": {"barrier_from_above_eV": {"r²SCAN+rVV10": 0.01, "HSE06+rVV10": -0.04, "rev-vdW-DF2": 0.01, "RPBE": 0.0}, "binding_energy_eV": {"r²SCAN+rVV10": 4.5, "HSE06+rVV10": 4.78, "rev-vdW-DF2": 4.21, "RPBE": 3.97}, "top_over_the_free_atom_eV": {"r²SCAN+rVV10": -3.83, "HSE06+rVV10": -4.11, "rev-vdW-DF2": -3.55, "RPBE": -3.3}, "top_over_the_deepest_minimum_eV": {"r²SCAN+rVV10": 0.67, "HSE06+rVV10": 0.67, "rev-vdW-DF2": 0.66, "RPBE": 0.67}, "deepest_minimum_over_the_solid_metal_eV": {"r²SCAN+rVV10": -2.88}, "top_over_the_solid_metal_eV": {"r²SCAN+rVV10": -2.21}, "deepest_minimum_over_an_adatom_on_the_perfect_sheet_eV": {"r²SCAN+rVV10": -2.59, "HSE06+rVV10": -2.85, "rev-vdW-DF2": -2.49, "RPBE": -2.57}, "top_over_an_adatom_on_the_perfect_sheet_eV": {"r²SCAN+rVV10": -1.92, "HSE06+rVV10": -2.18, "rev-vdW-DF2": -1.83, "RPBE": -1.89}}, "agreement": {"barrier_from_above": "The 4 functionals span 0.05 eV, and differ in sign.", "binding_energy": "The 4 functionals span 0.81 eV (18% of r²SCAN+rVV10's value), and agree on the sign.", "top_over_the_free_atom": "The 4 functionals span 0.81 eV (21% of r²SCAN+rVV10's value), and agree on the sign."}, "landing_from_above": {"height_A": 2.45, "nearest_neighbours_A": {"S": [2.27, 2.27, 2.27]}, "guest_hirshfeld_moment_muB": 0.0, "guest_bader_charge_e": 0.89, "largest_move_of_a_sheet_atom_A": 0.26, "cell_moment_muB": {"r²SCAN+rVV10": 1.0, "HSE06+rVV10": 1.0, "rev-vdW-DF2": 1.0, "RPBE": 1.0}, "highest_filled_and_lowest_empty_level_from_the_upper_vacuum_eV": {"r²SCAN+rVV10": [-5.52, -5.19], "HSE06+rVV10": [-5.81, -5.08]}}, "deepest_minimum": {"height_A": 0.0, "nearest_neighbours_A": {"S": [2.5, 2.5, 2.5, 2.5, 2.52, 2.52], "Mo": [3.2, 3.2, 3.2, 3.21, 3.23, 3.23]}, "guest_hirshfeld_moment_muB": 0.01, "guest_bader_charge_e": 0.88, "largest_move_of_a_sheet_atom_A": 0.07, "cell_moment_muB": {"r²SCAN+rVV10": 1.0, "HSE06+rVV10": 1.0, "rev-vdW-DF2": 1.0, "RPBE": 1.0}, "highest_filled_and_lowest_empty_level_from_the_upper_vacuum_eV": {"r²SCAN+rVV10": [-5.83, -5.56], "HSE06+rVV10": [-6.1, -5.46]}}, "top_of_the_path": {"height_A": 1.94, "nearest_neighbours_A": {"S": [2.21, 2.21, 2.21]}, "guest_hirshfeld_moment_muB": 0.0, "guest_bader_charge_e": 0.87, "largest_move_of_a_sheet_atom_A": 0.35, "cell_moment_muB": {"r²SCAN+rVV10": 1.0, "HSE06+rVV10": 1.0, "rev-vdW-DF2": 1.0, "RPBE": 1.0}, "highest_filled_and_lowest_empty_level_from_the_upper_vacuum_eV": {"r²SCAN+rVV10": [-5.66, -5.33], "HSE06+rVV10": [-5.94, -5.21]}, "energy_of_bending_the_sheet_alone_eV": 0.45}, "path": {"about": "From above to below, in r²SCAN+rVV10, without the finer mesh. Energies count from the landing from above, and the images' include the smearing's entropy.", "steps": [{"minimum_eV": 0.0, "height_A": 2.45, "nearest_neighbours_A": {"S": [2.27, 2.27, 2.27]}}, {"hop": "climbed", "top_eV": 0.02, "images_height_A": [2.45, 1.94, 1.12, 0.42, 0.0], "images_eV": [0.0, 0.02, -0.18, -0.54, -0.67], "images_cell_moment_muB": [1.0, 1.0, 1.0, 1.0, 1.0]}, {"minimum_eV": -0.67, "height_A": 0.0, "nearest_neighbours_A": {"S": [2.5, 2.5, 2.5, 2.5, 2.52, 2.52], "Mo": [3.2, 3.2, 3.2, 3.21, 3.23, 3.23]}}, {"hop": "a copy of another by symmetry", "top_eV": 0.02, "images_height_A": [-0.0, -0.42, -1.12, -1.94, -2.45], "images_eV": [-0.67, -0.54, -0.18, 0.02, 0.0], "images_cell_moment_muB": [1.0, 1.0, 1.0, 1.0, 1.0]}, {"minimum_eV": 0.0, "height_A": -2.45, "nearest_neighbours_A": {"S": [2.27, 2.27, 2.27]}}], "crosses_this_far_from_the_axis_A": 0.0}, "structures": {"about": "Cartesian positions in Å, from r²SCAN+rVV10, of the guest and of 24 of the sheet's atoms about its way.", "cell": [[14.276, 8.242, 0.0], [-14.276, 8.242, 0.0], [0.0, 0.0, 17.0]], "empty": ["Mo 3.17 -0.05 0.00", "S -3.13 1.81 1.54", "S -3.13 1.81 -1.54", "S 1.66 -0.96 1.57", "S 1.66 -0.96 -1.57", "Mo -1.54 2.77 0.00", "S 0.00 1.92 1.57", "S 0.00 1.92 -1.57", "S -1.59 4.62 1.55", "S -1.59 4.62 -1.55", "Mo 1.54 2.77 0.00", "S 3.13 1.81 1.55", "S 3.13 1.81 -1.55", "Mo -1.63 -2.72 0.00", "S 0.00 -3.61 1.55", "S 0.00 -3.61 -1.55", "Mo 1.63 -2.72 0.00", "S -3.20 -3.68 1.55", "S -3.20 -3.68 -1.55", "S -4.79 -0.93 1.55", "S -4.79 -0.93 -1.55", "Mo -3.17 -0.05 0.00", "S -1.66 -0.96 1.57", "S -1.66 -0.96 -1.57"], "landing_from_above": ["Li 0.01 -0.01 2.54", "Mo 3.22 -0.07 -0.01", "S -3.19 1.84 1.61", "S -3.13 1.80 -1.49", "S 1.82 -1.05 1.63", "S 1.70 -0.98 -1.54", "Mo -1.59 2.79 0.09", "S 0.00 2.11 1.73", "S 0.00 1.81 -1.38", "S -1.61 4.67 1.57", "S -1.59 4.58 -1.53", "Mo 1.53 2.81 0.04", "S 3.14 1.80 1.54", "S 3.11 1.80 -1.54", "Mo -1.66 -2.73 0.04", "S 0.02 -3.62 1.55", "S -0.01 -3.59 -1.53", "Mo 1.66 -2.76 0.00", "S -3.24 -3.72 1.56", "S -3.20 -3.66 -1.55", "S -4.85 -0.95 1.57", "S -4.75 -0.92 -1.53", "Mo -3.21 -0.02 0.09", "S -1.83 -1.06 1.74", "S -1.56 -0.90 -1.36"], "deepest_minimum": ["Li 0.02 -0.02 0.00", "Mo 3.22 -0.06 0.00", "S -3.16 1.82 1.55", "S -3.16 1.82 -1.55", "S 1.72 -0.99 1.58", "S 1.72 -0.99 -1.58", "Mo -1.58 2.79 0.00", "S 0.00 1.93 1.56", "S 0.00 1.93 -1.56", "S -1.59 4.62 1.56", "S -1.59 4.62 -1.55", "Mo 1.53 2.80 0.00", "S 3.13 1.80 1.54", "S 3.13 1.80 -1.54", "Mo -1.67 -2.73 0.00", "S 0.01 -3.61 1.54", "S 0.01 -3.61 -1.54", "Mo 1.67 -2.76 0.00", "S -3.22 -3.69 1.56", "S -3.22 -3.69 -1.56", "S -4.80 -0.93 1.55", "S -4.80 -0.93 -1.55", "Mo -3.21 -0.02 0.00", "S -1.68 -0.97 1.57", "S -1.68 -0.97 -1.57"], "top_of_the_path": ["Li 0.00 0.00 2.06", "Mo 3.23 -0.07 0.01", "S -3.19 1.84 1.62", "S -3.12 1.80 -1.47", "S 1.89 -1.09 1.68", "S 1.69 -0.98 -1.50", "Mo -1.59 2.80 0.10", "S 0.00 2.19 1.78", "S 0.00 1.80 -1.34", "S -1.61 4.69 1.57", "S -1.58 4.57 -1.53", "Mo 1.54 2.82 0.05", "S 3.15 1.80 1.55", "S 3.10 1.80 -1.52", "Mo -1.67 -2.74 0.05", "S 0.02 -3.63 1.55", "S -0.01 -3.58 -1.52", "Mo 1.67 -2.76 0.01", "S -3.25 -3.74 1.56", "S -3.19 -3.66 -1.55", "S -4.87 -0.95 1.57", "S -4.75 -0.91 -1.53", "Mo -3.22 -0.02 0.10", "S -1.90 -1.10 1.78", "S -1.55 -0.90 -1.34"]}, "run_times": ["relaxation with r²SCAN+rVV10 in our DFT code (3 atoms): 6 s on 8 vCPUs (AMD EPYC).", "starting structures, relaxed by the learned potential PET-MAD-S 1.6 (80 atoms): 63 s on 4 vCPUs (AMD EPYC).", "r²SCAN+rVV10 relaxations in our DFT code, with searches for lower electronic states, 27 runs (80 to 81 atoms): 99 to 829 s each on 16 vCPUs (AMD EPYC).", "a search for resting places and paths, by the learned potential PET-MAD-S 1.6 (81 atoms): 377 s on 8 vCPUs (AMD EPYC).", "r²SCAN+rVV10 climbing elastic band in our DFT code, with a search for lower electronic states at its top (81 atoms): 712 s on 16 vCPUs (AMD EPYC).", "single points in our DFT code, with searches for lower electronic states, by r²SCAN+rVV10, rev-vdW-DF2, RPBE, 5 runs (1 to 81 atoms): 48 to 937 s each on 16 vCPUs (AMD EPYC).", "HSE06+rVV10 single point in our DFT code, started from r²SCAN+rVV10's, with searches for lower electronic states, 5 runs (1 to 81 atoms): 12 to 50 s each on one H200.", "single points in our DFT code, with searches for lower electronic states, by r²SCAN+rVV10 (80 atoms): 173 s on 16 vCPUs (AMD EPYC).", "r²SCAN+rVV10 relaxation of the solid metal in our DFT code (1 atoms): 15 s on 8 vCPUs (AMD EPYC)."]}